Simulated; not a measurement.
{"formula": "C8H9N3O2", "space_group": "P-1", "property": "orbital make-up of the electronic states", "method": {"name": "r²SCAN+rVV10, with Löwdin's projections of the states", "program": "our DFT code", "known_error": "In our tests on 61 crystals, our DFT code and VASP agreed within 0.05 eV on a centre and 1 point on a share nine times in ten, but another choice of orbitals often changes a share by 10 to 60% of itself, and typically moves a centre by 0.1 eV, or by 0.3 for an early metal's d and 0.7 for a metal's p."}, "notes": ["Our DFT code projects the states on free atoms' orbitals, made orthogonal by Löwdin's method, and our own script averages over energy, so counts and shares are approximate.", "A shell's centre is the mean energy of the middle 80% of its filled states, over all its element's atoms, and its marks are the means around their 10% and 90% points. Its count includes its share of the bonds, so a formally empty shell has one too.", "Energies are from the valence-band top, and states are counted down to −12 eV. A shell may have gaps between its marks, so its centre is a mean and needn't be a level. Weight in a distant band can pull a mark far out, and the centre too.", "The shares of the highest filled and the lowest empty state are means over any states that are degenerate with them. Those within 0.3 eV can differ, since a flatter band nearby can outweigh that state.", "The rest of the states lies in shells that aren't named, such as most elements' outer s, or in no orbital, as between the atoms.", "The remaining notes are on the crystal's structure and ground state.", "In a crystal of molecules, the gap in r²SCAN+rVV10 was typically 35 to 45% narrower than by G₀W₀ in our tests."], "caution": "Some of these results are doubtful; see the notes after them.", "values": {"filled_shells": {"C 2p": {"electrons_per_atom": 2.6, "centre_eV": -5.97, "lower_mark_eV": -9.9, "upper_mark_eV": -1.5}, "H 1s": {"electrons_per_atom": 0.7, "centre_eV": -6.33, "lower_mark_eV": -10.5, "upper_mark_eV": -3.6}, "O 2p": {"electrons_per_atom": 4.1, "centre_eV": -5.4, "lower_mark_eV": -8.8, "upper_mark_eV": -2.3}, "N 2p": {"electrons_per_atom": 3.5, "centre_eV": -4.96, "lower_mark_eV": -10.9, "upper_mark_eV": -1.7}}, "shares_within_0.3_eV_of_the_valence_band_top_percent": {"C 2p": 67, "N 2p": 17, "O 2p": 13, "H 1s": 1, "the rest": 1}, "shares_within_0.3_eV_of_the_conduction_band_bottom_percent": {"C 2p": 74, "N 2p": 13, "O 2p": 7, "H 1s": 1, "the rest": 5}, "shares_of_the_highest_filled_state_percent": {"C 2p": 67, "N 2p": 18, "O 2p": 13, "H 1s": 1, "the rest": 1}, "shares_of_the_lowest_empty_state_percent": {"C 2p": 75, "N 2p": 12, "O 2p": 7, "H 1s": 1, "the rest": 4}}, "structure": {"cell": {"a": 3.763, "b": 8.818, "c": 12.5, "alpha": 70.06, "beta": 81.5, "gamma": 78.68}, "sites": [["C", "2i", 0.0115, 0.1913, 0.2082], ["C", "2i", 0.0389, 0.9143, 0.6835], ["C", "2i", 0.1439, 0.0152, 0.8164], ["C", "2i", 0.2323, 0.1362, 0.8531], ["C", "2i", 0.2364, 0.189, 0.6235], ["C", "2i", 0.3136, 0.2762, 0.7691], ["C", "2i", 0.3415, 0.3455, 0.4301], ["C", "2i", 0.4018, 0.3937, 0.9051], ["H", "2i", 0.0156, 0.9091, 0.6001], ["H", "2i", 0.0931, 0.31, 0.185], ["H", "2i", 0.1376, 0.4512, 0.4314], ["H", "2i", 0.1368, 0.3756, 0.9524], ["H", "2i", 0.2249, 0.1179, 0.9434], ["H", "2i", 0.3589, 0.3231, 0.3492], ["H", "2i", 0.3942, 0.7077, 0.0528], ["H", "2i", 0.3967, 0.6355, 0.5547], ["H", "2i", 0.4692, 0.5095, 0.9025], ["O", "2i", 0.2366, 0.199, 0.5153], ["O", "2i", 0.3947, 0.4062, 0.7884], ["N", "2i", 0.0533, 0.8691, 0.8735], ["N", "2i", 0.1388, 0.0479, 0.699], ["N", "2i", 0.3229, 0.3013, 0.6551]], "relaxed_in": "r²SCAN+rVV10", "starting_structure": "a measured one from the Crystallography Open Database"}, "ground_state": {"method": "r²SCAN+rVV10", "program": "our DFT code", "energy_above_hull_meV_per_atom": 256, "magnetic_order": "none"}, "notes_on_the_results": {"notes": ["What a shell has below the lowest energy that is counted, as in the 2s bands of N, O and F, is left out, so its count can be short. That limit may run through a band here, so the marks and centres of H 1s and N 2p may depend on it."]}, "run_times": {"this_property": ["Our DFT code, r²SCAN+rVV10 single point with density of states (44 atoms, 63 k-points, 525-point k-mesh for the density of states): 66 s on 16 vCPUs (AMD EPYC)."]}}